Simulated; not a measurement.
{"material": "AlN with Mg on 16.7% of the cation sites and Hf on 16.7% of the cation sites, as a (0001) film at +1% biaxial strain", "series": ["AlN with 8 Mg on cation sites and 8 X on cation sites, in a cell of 48 formula units, as a film at +1% strain: the element X changes", "AlN with n Mg on cation sites and n Hf on cation sites, in a cell of 48 formula units, as a film at +1% strain: the number n changes", "AlN with 8 Mg on cation sites and 8 Hf on cation sites, in a cell of 48 formula units, as a film: the strain changes", "AlN with 8 X on cation sites and 8 Hf on cation sites, in a cell of 48 formula units, as a film at +1% strain: the element X changes"], "method": "Plane-wave PAW DFT in our DFT code, with static nuclei, in a neutral periodic cell of 48 formula units, Al32Mg8Hf8N48. Structures were searched with the learned potential PET-MAD, which also proposed the steps, and relaxed on r²SCAN+rVV10's forces at the k-point (¼, ¼, ¼). Values in r²SCAN, PBEsol and LDA are each relaxed again in that functional, on its own lattice, and HSE06's are single points on the r²SCAN+rVV10 structures. Energies, gaps and charges are taken on four k-points that include Γ, after a search for lower electronic states, which also tries spin in the main method, and in the others if the gap is narrow. A gap is between the last filled and the first empty level there, a defect's included. The smooth cutoff is centred at 570 eV, or 510 eV in HSE06. The film is a bulk cell with no surfaces, whose plane is held at this strain from the same composition's stress-free wurtzite phase (positive is tensile). Its height is free. The cations are in one fixed quasi-random arrangement. Coordinations are Hoppe's effective ones, with their weighted bond lengths. The layered structure is the wurtzite's own cell, relaxed with each column's mean buckling held at zero, so it needn't be a minimum. Two cells' levels are lined up by the mean electrostatic potential at their N atoms. There is no vibrational, surface or interface energy.", "known_errors": ["The checks against measurements give mean differences, for r²SCAN+rVV10 unless another method is named. Our marks were set beforehand. A value's is in brackets, and changes between compositions or stresses have to be within 50% of their size, with 80% going the right way.", "The lattice constant a, against AlScN and GaScN films: 0.8% off on 13 values (mark 1%); the changes are 31% off; 9 of 9 go the right way. This met our marks.", "The ratio c/a, against AlScN, AlBN, GaScN and ZnMgO films: 0.9% off on 20 values (mark 1.5%); the changes are 33% off; 12 of 12 go the right way. This met our marks.", "The HSE06 gap, against AlScN, AlBN, AlYN and ZnMgO films: 12% off on 13 values (mark 10%); the changes are 39% off; 7 of 8 go the right way. This missed our marks.", "The dopant's share past which rock salt is lower than wurtzite, against where it first appears in films: 33% off on 4 values (mark 25%). This missed our marks. It's 49% against 35 to 40% in AlScN, 37% against 58% in ZnMgO, and 19% against 30% in AlCrN.", "Other dopants weren't checked, nor the effects of vacancies or strain.", "VASP's r²SCAN+rVV10 differs by 1% on 7 energies (of 339 meV per formula unit on average).", "In undoped crystals, on 33 energies (of 350 meV per formula unit on average), the differences from the RPA are 3% for r²SCAN+rVV10, 5% for r²SCAN, 9% for PBEsol, 6% for LDA and 4% for HSE06.", "A doped cell's stress-free phases are searched twice, the second time harder. So a lower form may remain.", "Another quasi-random arrangement of the dopants changed 36 energies between phases by 5% on average, and 27 meV per formula unit at most."], "energy_over_the_wurtzite_phase_meV_per_formula_unit": {"layered hexagonal (held flat)": {"r²SCAN+rVV10": 191.1, "r²SCAN": 200.6, "PBEsol": 161.2, "LDA": 157.4, "HSE06": 195.0, "methods_agree_on_the_sign": "yes"}}, "lowest_of_these": {"r²SCAN+rVV10": "wurtzite", "r²SCAN": "wurtzite", "PBEsol": "wurtzite", "LDA": "wurtzite", "HSE06": "wurtzite"}, "changes": {"from": "AlN with Mg on 16.7% of the cation sites and Hf on 16.7% of the cation sites, as a (0001) film at 0% biaxial strain", "the layered hexagonal (held flat) phase's energy over the wurtzite phase's, in meV per formula unit": {"r²SCAN+rVV10": -63.1, "r²SCAN": -62.3, "PBEsol": -61.0, "LDA": -63.1, "HSE06": -62.1, "methods_agree_on_the_sign": "yes"}, "the wurtzite phase's gap, in eV": {"r²SCAN+rVV10": -0.08, "r²SCAN": -0.07, "PBEsol": -0.08, "LDA": -0.1, "HSE06": -0.08, "methods_agree_on_the_sign": "yes"}, "the wurtzite phase's last filled and first empty levels, in eV": {"HSE06": [0.06, -0.02]}}, "phases": {"wurtzite": {"search": "PET-MAD relaxed 17 starts, of which 17 kept this phase, and r²SCAN+rVV10 refined 1.", "r²SCAN+rVV10": {"a_A": 3.268, "c_A": 4.976, "c_over_a": 1.523, "mean_u": 0.3949, "least_and_most_buckling_of_a_column_A": [0.32, 0.63], "volume_per_cation_site_A3": 23.02, "by_element": {"Al": {"coordination": 3.9, "bond_A": 1.909, "bader_charge_e": 2.49}, "Mg": {"coordination": 3.9, "bond_A": 2.07, "bader_charge_e": 1.7}, "Hf": {"coordination": 4.0, "bond_A": 2.05, "bader_charge_e": 2.33}, "N": {"coordination": 3.8, "bond_A": 1.948, "bader_charge_e": -2.33}}, "mean_stress_in_the_plane_GPa": 3.1}, "r²SCAN": {"a_A": 3.272, "c_A": 4.992}, "PBEsol": {"a_A": 3.276, "c_A": 4.973}, "LDA": {"a_A": 3.251, "c_A": 4.922}, "gap_eV": {"r²SCAN+rVV10": 2.58, "r²SCAN": 2.61, "PBEsol": 2.18, "LDA": 2.12, "HSE06": 3.39}}, "layered hexagonal (held flat)": {"r²SCAN+rVV10": {"a_A": 3.268, "c_A": 4.461, "c_over_a": 1.365, "mean_u": 0.5, "least_and_most_buckling_of_a_column_A": [0.0, 0.0], "volume_per_cation_site_A3": 20.63, "by_element": {"Al": {"coordination": 3.7, "bond_A": 1.875, "bader_charge_e": 2.52}, "Mg": {"coordination": 4.2, "bond_A": 2.022, "bader_charge_e": 1.7}, "Hf": {"coordination": 4.4, "bond_A": 2.042, "bader_charge_e": 2.32}, "N": {"coordination": 3.8, "bond_A": 1.918, "bader_charge_e": -2.35}}, "mean_stress_in_the_plane_GPa": -20.1}, "r²SCAN": {"a_A": 3.272, "c_A": 4.477}, "PBEsol": {"a_A": 3.276, "c_A": 4.453}, "LDA": {"a_A": 3.251, "c_A": 4.406}, "gap_eV": {"r²SCAN+rVV10": 1.24, "r²SCAN": 1.27, "PBEsol": 0.87, "LDA": 0.79, "HSE06": 1.95}, "last_filled_and_first_empty_levels'_shifts_from_the_wurtzite_phase_eV": {"HSE06": [0.78, -0.67]}}}, "r²SCAN+rVV10_structure_of_the_wurtzite_phase": {"cell_A": [[9.805, 0.0, 0.0], [0.0, 11.321, 0.0], [0.0, 0.0, 9.953]], "fractional_positions": {"Al": "0.9939 0.0087 0.9996; 0.1666 0.2410 0.0029; 0.0023 0.1607 0.2516; 0.9933 0.0059 0.5035; 0.1597 0.2496 0.5039; 0.9985 0.1696 0.7509; 0.1678 0.4089 0.7489; 0.9952 0.6735 0.2575; 0.1616 0.9300 0.2525; 0.9951 0.4961 0.5154; 0.9881 0.6687 0.7475; 0.1649 0.9319 0.7522; 0.3297 0.1663 0.2576; 0.5047 0.4037 0.2547; 0.5064 0.2448 0.5100; 0.3379 0.4935 0.0065; 0.5058 0.7535 0.9923; 0.5049 0.9272 0.2581; 0.5128 0.7568 0.5094; 0.4996 0.9143 0.7502; 0.8325 0.2394 0.9961; 0.6671 0.1574 0.2562; 0.6699 0.9973 0.5032; 0.8326 0.2433 0.5066; 0.6705 0.1609 0.7465; 0.8262 0.4104 0.7491; 0.6588 0.4991 0.9926; 0.8347 0.9245 0.2554; 0.6727 0.5004 0.5115; 0.8297 0.7558 0.5061; 0.6706 0.6683 0.7553; 0.8358 0.9231 0.7531", "Mg": "0.1645 0.4067 0.2465; 0.3385 0.0007 0.0004; 0.3383 0.0042 0.4925; 0.3309 0.1607 0.7388; 0.5036 0.4157 0.7435; 0.3424 0.6653 0.7567; 0.6689 0.9944 0.9963; 0.8276 0.7622 0.9943", "Hf": "0.9980 0.4957 0.9827; 0.1584 0.7615 0.9823; 0.1646 0.7581 0.5100; 0.5010 0.2479 0.9881; 0.3345 0.6711 0.2284; 0.3325 0.4924 0.4922; 0.8351 0.4090 0.2490; 0.6714 0.6695 0.2415", "N": "0.9971 0.0025 0.1940; 0.1627 0.2347 0.1925; 0.9953 0.1675 0.4428; 0.1480 0.4153 0.4525; 0.9990 0.0071 0.6921; 0.1502 0.2543 0.6914; 0.9991 0.1728 0.9433; 0.1792 0.4101 0.9475; 0.9952 0.5146 0.1898; 0.1517 0.7602 0.1988; 0.9913 0.6610 0.4524; 0.1470 0.9220 0.4409; 0.9960 0.4984 0.7115; 0.1530 0.7569 0.7166; 0.9919 0.6658 0.9352; 0.1539 0.9326 0.9424; 0.3341 0.0003 0.2186; 0.5041 0.2437 0.2012; 0.3326 0.1895 0.4471; 0.5197 0.4111 0.4467; 0.3328 0.9819 0.6959; 0.5150 0.2423 0.6963; 0.3250 0.1723 0.9474; 0.4974 0.4255 0.9515; 0.3473 0.4915 0.2052; 0.5055 0.7658 0.1889; 0.3442 0.6750 0.4421; 0.5179 0.9095 0.4442; 0.3197 0.4953 0.6906; 0.5158 0.7496 0.6946; 0.3374 0.6614 0.9796; 0.5002 0.9041 0.9370; 0.6695 0.9997 0.2068; 0.8336 0.2364 0.1911; 0.6706 0.1644 0.4469; 0.8340 0.4145 0.4550; 0.6701 0.9981 0.6936; 0.8338 0.2492 0.6951; 0.6777 0.1672 0.9357; 0.8181 0.4068 0.9478; 0.6600 0.4903 0.1896; 0.8428 0.7600 0.2067; 0.6708 0.6638 0.4481; 0.8359 0.9173 0.4486; 0.6818 0.5082 0.6972; 0.8320 0.7537 0.6964; 0.6592 0.6595 0.9517; 0.8480 0.9268 0.9368"}}, "run_times": ["one phase's search with PET-MAD, and its r²SCAN+rVV10 relaxations in our DFT code, 2 runs (96 atoms): 214 to 272 s each on 8 vCPUs (AMD EPYC).", "one phase's r²SCAN+rVV10 relaxations in our DFT code as a clamped film, with starts and steps from PET-MAD (96 atoms): 106 s on 8 vCPUs (AMD EPYC).", "one route's r²SCAN+rVV10 relaxations and elastic bands in our DFT code, with starts and steps from PET-MAD (96 atoms): 609 s on 8 vCPUs (AMD EPYC 9755).", "r²SCAN+rVV10 single points in our DFT code, with a search for lower electronic states and Bader charges (96 atoms): 601 s on 8 vCPUs (AMD EPYC 9755).", "the phases, bands and saddle relaxed again in r²SCAN, in our DFT code, with steps from PET-MAD (96 atoms): 460 s on 8 vCPUs (AMD EPYC 9755).", "r²SCAN single points in our DFT code, with a search for lower electronic states (96 atoms): 221 s on 8 vCPUs (AMD EPYC 9755).", "the phases, bands and saddle relaxed again in PBEsol, in our DFT code, with steps from PET-MAD (96 atoms): 443 s on 8 vCPUs (AMD EPYC 9755).", "PBEsol single points in our DFT code, with a search for lower electronic states (96 atoms): 75 s on 8 vCPUs (AMD EPYC 9755).", "the phases, bands and saddle relaxed again in LDA, in our DFT code, with steps from PET-MAD (96 atoms): 377 s on 8 vCPUs (AMD EPYC 9755).", "LDA single points in our DFT code, with a search for lower electronic states (96 atoms): 52 s on 8 vCPUs (AMD EPYC 9755).", "HSE06 single points in our DFT code, with a search for lower electronic states (96 atoms): 61 s on one H100."]}